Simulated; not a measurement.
{"formula": "SnWO4", "space_group": "Pnna", "property": "Mössbauer parameters", "of": {"nucleus": "119Sn"}, "method": {"name": "r²SCAN", "program": "dft", "known_error": "In our tests its isomer shifts missed 27 measured ones by 0.12 mm/s on average, and its splittings were typically a quarter off, and too large for tin(II)."}, "notes": ["The parameters are for atoms at rest. The splitting has the sign of eQVzz, for the excited nucleus's tabulated quadrupole moment Q of −132 mb (Stone, IAEA, INDC(NDS)-0833, 2021).", "The isomer shift is against CaSnO₃ or SnO₂, from the density at the nucleus by a straight line that is fitted to measured shifts. How well it ranks similar crystals hasn't been tested.", "Spin–orbit coupling is left out, which can move the gradients at and beside Sn and W. In our tests it moved some heavy elements' by next to nothing, and Bi's in Bi₂Se₃ by over half.", "The remaining notes are on the crystal's structure and ground state.", "The gap in r²SCAN is typically 20 to 30% too narrow, by our tests."], "structure": {"cell": {"a": 5.629, "b": 11.713, "c": 5.017}, "sites": [["Sn", "4c", 0.25, 0, 0.2132], ["W", "4d", 0.6616, 0.25, 0.25], ["O", "8e", 0.0965, 0.1049, 0.8988], ["O", "8e", 0.1311, 0.7036, 0.999]], "relaxed_in": "r²SCAN", "starting_structure": "a measured one from the Crystallography Open Database"}, "values": {"sites": {"Sn": {"isomer_shift_mm_per_s": 3.51, "quadrupole_splitting_mm_per_s": 1.43, "Vzz_1e21_V_per_m2": -17.3, "asymmetry": 0.0, "Vzz_axis": "along c"}}}, "ground_state": {"method": "r²SCAN", "program": "dft", "energy_above_hull_meV_per_atom": 2, "magnetic_order": "none"}, "notes_on_the_results": {"notes": ["By Löwdin's projections, Sn's valence shell holds 1.75 s and 1.28 p electrons, of which the p orbital along the axis of Vzz holds 0.56 electrons, and the two across it 0.36 each on average. These counts move charge from anions to cations, so they compare only between sites with like neighbours, and to about 0.03 electron. So small an imbalance says little about the gradient. In a few test crystals an s electron was worth about +3.6 mm/s of shift, and a p electron −0.4."]}, "run_times": {"this_property": ["r²SCAN single point with electric field gradients (24 atoms, 120 k-points): 7 s on 16 vCPUs (AMD EPYC).", "r²SCAN single point (24 atoms, 120 k-points): 11 s on 16 vCPUs (AMD EPYC).", "Together these used 4.8 vCPU-minutes."]}}